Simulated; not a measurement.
{"formula": "Rb3U2NpO9", "space_group": "P-3m1", "property": "magnetic ground state among collinear orders", "method": {"name": "r²SCAN", "program": "dft", "known_error": "On compounds of Ce, Yb and the actinides in our tests, it told rightly whether a magnet has a net moment or is an antiferromagnet in 29 of 41, and gave moments to 30 of 43 that have no magnetic order."}, "notes": ["The moments are spins alone, and a site's is that within a sphere whose radius is about 0.4 of its atom's shortest bond.", "A label such as O1 counts that element's sites, in the structure's order.", "The values with spin–orbit coupling rest on a further run, with no atom moved and the spins started along c. All the others leave it out. A small change in an actinide's spin doesn't show that the coupling matters little.", "A partly filled 5f shell has several states in r²SCAN, and a calculation can end in one that is up to 0.1 eV per atom above the lowest, with another gap and another ranking of the magnetic orders.", "The moments on uranium and neptunium are the spins alone, without the orbital moment, which opposes the spin and is usually as large or larger. The real moments on uranium and neptunium, and their order, may be quite different, or they may vanish.", "r²SCAN puts the filled 5f levels of uranium and neptunium too high and the empty ones too low, so the real gap may be much wider than r²SCAN's, as it was by 1.5 to 2 eV in our tests of three dioxides.", "With spin–orbit coupling a gap in r²SCAN is usually too narrow, so it needn't be nearer the real one than the gap without."], "caution": "Some of these results are doubtful; see the notes after them.", "values": {"magnetic_order": "antiferromagnetic", "kind_of_order_is_decided_in_this_method": true, "net_moment_μB_per_formula_unit": 0.0, "site_moments_μB": {"U": [0.9, -0.9], "Np": [1.82, -1.82], "O1": [0.04, -0.04, 0.0], "O2": [0.03, -0.03]}, "with_spin_orbit": {"sizes_of_spin_moments_μB": {"U": 0.83, "Np": 1.68}}, "without_it_on_the_same_k_points": {"sizes_of_spin_moments_μB": {"U": 0.9, "Np": 1.82}}}, "structure": {"cell": {"a": 6.122, "c": 7.499}, "sites": [["Rb", "1a", 0, 0, 0], ["Rb", "2d", "1/3", "2/3", 0.3337], ["U", "2d", "1/3", "2/3", 0.8331], ["Np", "1b", 0, 0, 0.5], ["O", "3e", 0.5, 0, 0], ["O", "6i", 0.1663, 0.8337, 0.6663]], "relaxed_in": "r²SCAN", "starting_structure": "a calculated one from the Alexandria database"}, "ground_state": {"method": "r²SCAN", "program": "dft", "energy_above_hull_meV_per_atom": 19}, "notes_on_the_results": {"notes": ["By their coarse meshes of k-points, the list's energies can be several meV off.", "Spins are opposed in 2/3 of the Np–U pairs at 4.33 Å and in 2/3 of the U–U pairs at 4.33 Å. The spins form alternating (110) layers, 3.1 Å apart. The pairs that O bridges at over 140° are Np–O–U at 4.33 Å (180°), 2/3 opposed; and U–O–U at 4.33 Å (180°), 2/3 opposed.", "This is the lowest state found from 15 collinear starts. The list's distances and energies, per U or Np atom, are from rougher runs with fewer k-points, on the structure to which parallel spins first relaxed. With the two compared states relaxed and with the full k-points, this state lies 3.2 meV per U or Np atom below the state that parallel spins led to. The order that is lowest in the list ends 3.2 meV per U or Np atom above this one. Some spins of a parallel start turned over by themselves, so there is no relaxed parallel state to compare with. The list leaves out further states, from −93 up. In the list, the states at −4.5 and 0 are metals.", "The state that parallel spins led to gains 106 meV per U or Np atom on leaving the crystal's symmetry, under which the electrons share a degenerate level's orbitals equally. That comes from filling some of those orbitals rather than others, together with the distortion, and mostly from the filling if the atoms hardly move. The comparison of the orders allows for it.", "Spin–orbit coupling, which the search of orders leaves out, splits an f shell's levels by itself, so the real crystal may gain nothing by distorting.", "In its magnetic order, a distortion strains the crystal by up to 0.3% and shifts atoms by up to 0.09 Å, which is averaged out in the structure that is given. Before that averaging, Np has 6 O (4 at 2.11 and 2 at 2.26 Å); U has 6 O at 2.09 to 2.21 Å."]}}